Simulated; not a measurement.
{"formula": "CaZr2Ir2", "space_group": "I4/mmm", "property": "orbital make-up of the electronic states", "method": {"name": "r²SCAN, with Löwdin's projections of the states", "program": "our DFT code", "known_error": "In our tests on 61 crystals, our DFT code and VASP agreed within 0.05 eV on a centre and 1 point on a share nine times in ten, but another choice of orbitals often changes a share by 10 to 60% of itself, and typically moves a centre by 0.1 eV, or by 0.3 for an early metal's d and 0.7 for a metal's p."}, "notes": ["Our DFT code projects the states on free atoms' orbitals, made orthogonal by Löwdin's method, and our own script averages over energy, so counts and shares are approximate.", "A shell's centre is the mean energy of the middle 80% of its filled states, over all its element's atoms, and its marks are the means around their 10% and 90% points. Its count includes its share of the bonds, so a formally empty shell has one too.", "Energies are from the Fermi level, and states are counted down to −12 eV, or −17 for Zr 4d. A shell may have gaps between its marks, so its centre is a mean and needn't be a level. Weight in a distant band can pull a mark far out, and the centre too.", "Densities of states are of both spins, and are converged to about 5%, except beside narrow peaks and in dips. Those at the Fermi level are averaged over about 0.1 eV, so beside a steep edge they take in its tail.", "The rest of the states lies in shells that aren't named, such as most elements' outer s, or in no orbital, as between the atoms. Most metals' empty p shells aren't projected on, so their neighbours' counts and shares take in part of that weight.", "The empty d shell of Ca is projected on for the shares, and not for the counts.", "The d shell of Ca is wide enough to take in part of the neighbours' states, so its weight at the Fermi level can be too high.", "These states are calculated without spin–orbit coupling, which would split Ir 5d."], "values": {"filled_shells": {"Zr 4d": {"electrons_per_atom": 3.1, "centre_eV": -2.37, "lower_mark_eV": -4.0, "upper_mark_eV": -0.3}, "Ir 5d": {"electrons_per_atom": 8.1, "centre_eV": -2.97, "lower_mark_eV": -4.0, "upper_mark_eV": -1.7}}, "states_at_the_fermi_level_per_eV_per_atom": 0.7, "mean_states_per_eV_per_atom_in_ranges_from_the_fermi_level": {"−1.5 to 0 eV": 0.58, "−0.3 to 0 eV": 0.7, "0 to 0.3 eV": 0.67, "0 to 1.5 eV": 0.59}, "shares_at_the_fermi_level_percent": {"Zr 4d": 55, "Ir 5d": 12, "Ca 3d": 11, "the rest": 22}, "states_at_the_fermi_level_per_eV_per_atom_of_its_element": {"Ca 3d": 0.39, "Zr 4d": 0.97, "Ir 5d": 0.21}}, "structure": {"cell": {"a": 4.511, "c": 11.014}, "sites": [["Ca", "2a", 0, 0, 0], ["Zr", "4d", 0, 0.5, 0.25], ["Ir", "4e", 0, 0, 0.3839]], "relaxed_in": "r²SCAN", "starting_structure": "a calculated one from the Open Quantum Materials Database"}, "ground_state": {"method": "r²SCAN", "program": "our DFT code", "energy_above_hull_meV_per_atom": 2, "magnetic_order": "none"}, "notes_on_the_results": {"notes": ["Within 1.5 eV of the Fermi level the density of states, per eV and atom and averaged over about 0.1 eV, is highest (0.87) at the upper end of that range. Within 1.5 eV of the Fermi level it is lowest (0.38) at −0.60 eV."]}, "run_times": {"this_property": ["Our DFT code, r²SCAN single point with density of states, 2 runs (5 atoms, 9×9×9 k-mesh, 16×16×16 k-mesh for the density of states): 33 to 37 s each on 4 vCPUs (AMD EPYC).", "Of these, the runs added for the analysis of the shells (methods run: r²SCAN) used 2.5 vCPU-minutes.", "Of these, the runs added for the analysis of the Fermi level (methods run: r²SCAN) used 2.2 vCPU-minutes.", "A calculation may also rest on runs that weren't added for it."]}}